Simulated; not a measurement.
{"series": "Exchange of Br in TaBr5 with a co-reactant, in the gas", "what_changes": "the co-reactant", "about": "These values are gathered from the members' own records, and the series may have further members that aren't given here. A pair of members is compared in the methods that have both. The methods disagree on it if two put it in opposite orders, each by more than any stated margin, and it's otherwise too close to tell if one is within that margin. Signs are counted likewise. A percentage is null where the mean size is within the margin. Agreement between methods doesn't show that they're right.", "quantities": [{"quantity": "the reaction's enthalpy at 298 K, in kJ/mol", "methods_and_checks": ["Single points, in Gaussian bases, on PBE0-D3(BJ) structures, with shared vibrational and spin–orbit terms. CCSD(T) is in a triple-zeta basis, with MP2's correction to quadruple zeta. A member may never have been made. The check that follows covers only the members that are marked as within it. On 30 measured exchange enthalpies (nearly all the mean, per ligand, of replacing all of a centre's halides, methyls or hydrides with HF or water), ωB97M-V is off by a mean of 5 kJ/mol (11%), and passes the marks that were set beforehand."], "members": [{"member": "H2, which leaves H on the centre and gives H–Br", "ωB97M-V": 96.5, "PBE0-D3(BJ)": 103.3, "r²SCAN-D4": 111.1, "ωB97M(2)": 108.6, "CCSD(T)": 105.8}, {"member": "SiH4, which leaves H on the centre and gives SiH3–Br", "ωB97M-V": 25.6, "PBE0-D3(BJ)": 32.1, "r²SCAN-D4": 36.2, "ωB97M(2)": 37.2, "CCSD(T)": 35.0}, {"member": "HF, which leaves F on the centre and gives H–Br", "note": "It's within the check.", "ωB97M-V": -38.3, "PBE0-D3(BJ)": -22.4, "r²SCAN-D4": -38.4, "ωB97M(2)": -26.9, "CCSD(T)": -28.9}, {"member": "NH3, which leaves NH2 on the centre and gives H–Br", "ωB97M-V": 10.2, "PBE0-D3(BJ)": 21.5, "r²SCAN-D4": 19.4, "ωB97M(2)": 19.1, "CCSD(T)": 14.7}, {"member": "H2O, which leaves OH on the centre and gives H–Br", "ωB97M-V": -12.4, "PBE0-D3(BJ)": 0.6, "r²SCAN-D4": -8.7, "ωB97M(2)": -1.3, "CCSD(T)": -5.2}, {"member": "H2S, which leaves SH on the centre and gives H–Br", "ωB97M-V": 22.7, "PBE0-D3(BJ)": 21.5, "r²SCAN-D4": 23.1, "ωB97M(2)": 24.5, "CCSD(T)": 22.0}], "agreement": {"margin": 4.0, "all methods": {"on_each_member's_sign": {"agree": 5, "disagree": 0, "too_close_to_tell": 1}, "on_each_pair's_order": {"agree": 13, "disagree": 0, "too_close_to_tell": 2}}, "PBE0-D3(BJ) against ωB97M-V": {"on_each_member's_sign": {"agree": 5, "disagree": 0, "too_close_to_tell": 1}, "on_each_pair's_order": {"agree": 13, "disagree": 0, "too_close_to_tell": 2}, "mean_difference": 8.72, "mean_absolute_difference_as_percent_of_the_mean_size": 26.6, "mean_absolute_difference_in_changes_between_members_as_percent_of_their_mean_size": 13.7}, "r²SCAN-D4 against ωB97M-V": {"on_each_member's_sign": {"agree": 6, "disagree": 0}, "on_each_pair's_order": {"agree": 13, "disagree": 0, "too_close_to_tell": 2}, "mean_difference": 6.4, "mean_absolute_difference_as_percent_of_the_mean_size": 18.8, "mean_absolute_difference_in_changes_between_members_as_percent_of_their_mean_size": 13.7}, "ωB97M(2) against ωB97M-V": {"on_each_member's_sign": {"agree": 5, "disagree": 0, "too_close_to_tell": 1}, "on_each_pair's_order": {"agree": 14, "disagree": 0, "too_close_to_tell": 1}, "mean_difference": 9.48, "mean_absolute_difference_as_percent_of_the_mean_size": 27.7, "mean_absolute_difference_in_changes_between_members_as_percent_of_their_mean_size": 7.5}, "CCSD(T) against ωB97M-V": {"on_each_member's_sign": {"agree": 6, "disagree": 0}, "on_each_pair's_order": {"agree": 14, "disagree": 0, "too_close_to_tell": 1}, "mean_difference": 6.52, "mean_absolute_difference_as_percent_of_the_mean_size": 19.7, "mean_absolute_difference_in_changes_between_members_as_percent_of_their_mean_size": 8.4}}}, {"quantity": "the saddle point's enthalpy over the separate reactants at 298 K, in kJ/mol", "methods_and_checks": ["Single points, in Gaussian bases, on PBE0-D3(BJ) structures, with shared vibrational and spin–orbit terms. CCSD(T) is in a triple-zeta basis, with MP2's correction to quadruple zeta. A member may never have been made. The check that follows covers only the members that are marked as within it. A check on 9 measured activation energies (of β-hydride elimination from alkyls of B, Al and Ga, and of the decay of SiH4, Si2H6 and GeH4) missed its marks, as only 5 gave a saddle in PBE0. With ωB97M-V added for such saddles, 9 of the same cases give one, and ωB97M-V is off by a mean of 10 kJ/mol (6.3%), and most on Si2H6, whose saddle lies under its products. Its changes between like molecules are 83% off, and too few are clear for a verdict. Any complex of the two reactants isn't calculated here. Where a Lewis acid meets a base such as NH3 or H2O, the barrier from their complex can be higher by 100 kJ/mol or more."], "members": [{"member": "H2, which leaves H on the centre and gives H–Br", "ωB97M-V": 105.1, "PBE0-D3(BJ)": 96.8, "r²SCAN-D4": 102.3, "ωB97M(2)": 110.7, "CCSD(T)": 109.4}, {"member": "SiH4, which leaves H on the centre and gives SiH3–Br", "ωB97M-V": 67.8, "PBE0-D3(BJ)": 59.9, "r²SCAN-D4": 70.0, "ωB97M(2)": 71.1, "CCSD(T)": 70.8}, {"member": "HF, which leaves F on the centre and gives H–Br", "note": "The saddle lies below the separate reactants, which first bind to each other.", "ωB97M-V": -2.1, "PBE0-D3(BJ)": 0.9, "r²SCAN-D4": -13.7, "ωB97M(2)": 3.8, "CCSD(T)": 4.6}, {"member": "NH3, which leaves NH2 on the centre and gives H–Br", "ωB97M-V": 27.4, "PBE0-D3(BJ)": 24.4, "r²SCAN-D4": 21.5, "ωB97M(2)": 31.2, "CCSD(T)": 27.0}, {"member": "H2O, which leaves OH on the centre and gives H–Br", "ωB97M-V": 9.3, "PBE0-D3(BJ)": 10.3, "r²SCAN-D4": 0.5, "ωB97M(2)": 13.0, "CCSD(T)": 10.8}, {"member": "H2S, which leaves SH on the centre and gives H–Br", "ωB97M-V": 27.9, "PBE0-D3(BJ)": 13.0, "r²SCAN-D4": 16.5, "ωB97M(2)": 26.1, "CCSD(T)": 25.1}], "agreement": {"margin": 4.0, "all methods": {"on_each_member's_sign": {"agree": 4, "disagree": 1, "too_close_to_tell": 1}, "on_each_pair's_order": {"agree": 13, "disagree": 0, "too_close_to_tell": 2}}, "PBE0-D3(BJ) against ωB97M-V": {"on_each_member's_sign": {"agree": 5, "disagree": 0, "too_close_to_tell": 1}, "on_each_pair's_order": {"agree": 13, "disagree": 0, "too_close_to_tell": 2}, "mean_difference": -5.02, "mean_absolute_difference_as_percent_of_the_mean_size": 15.9, "mean_absolute_difference_in_changes_between_members_as_percent_of_their_mean_size": 17.2}, "r²SCAN-D4 against ωB97M-V": {"on_each_member's_sign": {"agree": 4, "disagree": 0, "too_close_to_tell": 2}, "on_each_pair's_order": {"agree": 14, "disagree": 0, "too_close_to_tell": 1}, "mean_difference": -6.38, "mean_absolute_difference_as_percent_of_the_mean_size": 17.8, "mean_absolute_difference_in_changes_between_members_as_percent_of_their_mean_size": 13.7}, "ωB97M(2) against ωB97M-V": {"on_each_member's_sign": {"agree": 5, "disagree": 0, "too_close_to_tell": 1}, "on_each_pair's_order": {"agree": 14, "disagree": 0, "too_close_to_tell": 1}, "mean_difference": 3.42, "mean_absolute_difference_as_percent_of_the_mean_size": 10.1, "mean_absolute_difference_in_changes_between_members_as_percent_of_their_mean_size": 6.4}, "CCSD(T) against ωB97M-V": {"on_each_member's_sign": {"agree": 5, "disagree": 0, "too_close_to_tell": 1}, "on_each_pair's_order": {"agree": 14, "disagree": 0, "too_close_to_tell": 1}, "mean_difference": 2.05, "mean_absolute_difference_as_percent_of_the_mean_size": 7.8, "mean_absolute_difference_in_changes_between_members_as_percent_of_their_mean_size": 8.9}}}]}